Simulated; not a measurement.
{"formula": "RaBe2Si2O7", "space_group": "Pmn2_1", "property": "spin–orbit splittings at the band edges", "method": {"name": "r²SCAN with spin–orbit coupling", "program": "dft", "known_error": "In our tests on 11 semiconductors with no atom heavier than tellurium, r²SCAN's split-off energies were typically 5% under the measured ones (in Carrier and Wei, arXiv:cond-mat/0403409), while its gaps are usually too narrow, and its spin splittings have had only one test against measurement (Sakano et al., arXiv:1205.3005)."}, "notes": ["The bands, and so the gap, were made self-consistent with spin–orbit coupling, with no atom moved.", "Coordinates of k are in the reciprocal axes of the conventional cell.", "The remaining notes are on the crystal's structure and ground state.", "Nearly all the compounds of Ra from which the hull is built are copies of like elements' compounds, so a missing competing phase is likelier than usual.", "The gap in r²SCAN is typically 20 to 30% too narrow, by our tests."], "structure": {"cell": {"a": 11.746, "b": 4.97, "c": 4.717}, "sites": [["Ra", "2a", 0, 0.2078, 0], ["Be", "4b", 0.2486, 0.8307, 0.007], ["Si", "4b", 0.1291, 0.6769, 0.5217], ["O", "2a", 0, 0.7662, 0.4126], ["O", "4b", 0.134, 0.7348, 0.8573], ["O", "4b", 0.1428, 0.3604, 0.4571], ["O", "4b", 0.2202, 0.8707, 0.3555]], "relaxed_in": "r²SCAN", "starting_structure": "a guess, made by putting other elements into another crystal's structure, with its cell estimated from like compounds, by learned potentials and a fit to DFT's volumes"}, "values": {"r²SCAN_gap_without_the_coupling_eV": 6.3, "r²SCAN_gap_with_the_coupling_eV": 6.28, "valence_top_at": "near k = (0.5, 0.3, 0.48)", "conduction_bottom_at": "Γ", "valence_spin_splitting_meV": 38, "conduction_spin_splitting_meV": 0, "conduction_spin_splitting_coefficient_α_eV_Å": 0.08}, "ground_state": {"method": "r²SCAN", "program": "dft", "energy_above_hull_meV_per_atom": 0, "magnetic_order": "none"}, "notes_on_the_results": {"notes": ["Without the coupling, neither edge is a threefold level that lies clear of the other bands, so no split-off energy is given.", "Spins at the valence edge: the next level's spin isn't opposed to the edge's. The edge and the nearest level with an opposed spin lie 38 meV apart, with their spins along [1 0 0]. The edge is a valley away from the k-points at which time reversal makes them meet, so it has no linear coefficient.", "Spins at the conduction edge: the band's two branches lie within 1 meV of each other. Near Γ they part by 2αk, with a linear coefficient α of 0.08 eV Å across [0 0 1] and next to nothing along it. The spins circle round the point at right angles to k, in Rashba's pattern. Their component along any one axis makes up at most 53% of their squared length, with each direction of k weighted by its splitting squared. Rashba's pattern makes up 100% of the spins' squared length, with the same weights."]}, "run_times": {"this_property": ["r²SCAN+SOC single point with band energies (24 atoms, 32 k-points, with a search for the band edges over many further k-points): 10 min on 16 vCPUs (Intel Xeon)."]}}